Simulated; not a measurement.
{"material": "amorphous SiO₂/largely crystalline HfO₂ with an oxide layer of 50% Ba and 50% Yb", "family": "dipole layers between amorphous silica and largely crystalline hafnia", "design": {"dopant": "Ba", "codopant": "Yb", "share": 50}, "added_cations_1e14_per_cm2": {"Ba": 3.63, "Yb": 3.63}, "method": "Learned potentials made this structure. NEP89 quenched the two films, and PET-MAD relaxed them, and then, with every mass set to 25 u, melted the middle of the stack at 5000 K, held it at 3200 K for 4.5 ps, cooled it to 1400 K in 9 ps and then to 100 K, and relaxed it. r²SCAN in VASP at 420 eV (PAW, Γ point, dipole correction) then relaxed it for up to 12 steps, towards 0.12 eV/Å. Atoms tagged 0 stayed where the potentials put them, and those tagged 2 moved as one body. A threshold shift is the vacuum step of a blank, which is the same stack with a layer of HfO₂, less this stack's. The learned potential is poor for open 4f shells, so it melted Lu in place of Yb, and only the DFT relaxation tells the two apart. There Yb is trivalent, with its 4f electrons held in the core, so their levels are left out of the gap. Our DFT code has no PAW file of Eu, Gd or Yb with 4f in the core, so VASP calculated these cells. The undoped ones are our DFT code's.", "check_against_measurements": "This method missed its check: for six elements, differences between mean shifts were 0.32 V off, where 0.25 was allowed and predicting no change gives 0.44. That supports a large change's direction, and not its size. The other quantities are unchecked. No measured shift was compared for Ba. No measured shift was compared for Yb.", "limits": "There is no silicon channel, gate metal or fixed charge, and the layer was put at the interface by hand. The potentials have no explicit long-range electrostatics. PET-MAD's energies favour large dipoles more than r²SCAN's do, so it probably exaggerates differences between layers. The slab's free faces can set its gap. The melt's height is fixed by an assumed volume for each oxide, which the added thickness mostly repeats.", "note": "This is one small glass. Its step scatters from glass to glass by 0.6 to 1.2 V, depending on the layer, so only the mean of many is a prediction. A state's shares are of its weight inside VASP's PAW spheres, and another division would give other shares.", "zero_of_the_shifts": "The blank only adds HfO₂ to HfO₂, which should shift nothing, yet its vacuum step lies 0.26 ± 0.05 V from that of the stack with no layer, for an unknown cause. So the zero of these shifts is unsure by about that much, and those from the blank were mostly more negative than the measured ones.", "threshold_shift_of_all_cells_V": {"mean": -0.922, "standard_error": 0.08, "cells": 127, "mean_from_the_stack_with_no_layer": -0.654}, "r2SCAN": {"vacuum_step_hafnia_less_silica_eV": -1.371, "slab_gap_eV": 4.28, "highest_filled_state_shares": {"Si": 0.01, "O": 0.91, "Hf": 0.01, "Yb": 0.01, "Ba": 0.06}, "lowest_empty_state_shares": {"Si": 0.0, "O": 0.15, "Hf": 0.83, "Yb": 0.02, "Ba": 0.0}, "threshold_shift_V": -0.481, "largest_force_left_eV_per_angstrom": 0.215, "dopants": {"Ba": {"effective_coordination_number": 4.55, "oxygen_bond_angstrom": 2.65, "share_of_its_oxygens_on_Si": 0.65, "share_of_its_oxygens_on_Hf": 0.41}, "Yb": {"effective_coordination_number": 5.76, "oxygen_bond_angstrom": 2.219, "share_of_its_oxygens_on_Si": 0.3, "share_of_its_oxygens_on_Hf": 0.75}}, "Si_O_Si_bridges": 42, "oxygens_on_one_Si": 12, "O_O_bonds": 0}, "structure_from_the_learned_potentials": {"cell_angstrom": [10.5, 10.5, 29.0], "elements": "Si Si Si O O O O O Si O O O O O O O O O Si O Si O O O Si O O O O O Si O Si O O Si Si O Si Si Si O O O Si O O O Si O O Si O Si Si O O O O O O O O Si O O O Si Si O Si Si Hf O O Hf Hf O Hf O O O O O O Hf O Hf O Hf Hf O O Hf Hf O O O O Hf O O Hf O O O O Hf Hf Hf O Hf O O O O O Hf O O O O O Hf O Hf Hf O Hf O O O Hf O Hf O O O O O Hf O O O Yb O Ba O Yb O O O Ba Ba O Ba O Yb Yb O O O", "tags": "101000110010010110110100101010110101100011110110011011010001100101011000122122212221121222221212122211121121112211112121112121221111222221211121111111111111111111", "positions_angstrom": [[6.382, 9.243, 10.458], [5.356, 6.507, 5.704], [5.575, 1.493, 8.991], [4.18, 5.397, 5.543], [1.628, 4.806, 5.472], [1.114, 8.47, 7.638], [4.909, 2.446, 10.092], [9.328, 3.958, 11.951], [8.049, 5.33, 5.916], [6.78, 2.412, 8.369], [2.262, 10.167, 16.016], [6.089, 2.103, 5.852], [2.906, 4.525, 7.767], [5.902, 1.295, 12.911], [0.042, 10.028, 5.839], [0.8, 1.139, 12.378], [7.144, 3.791, 10.566], [6.75, 5.894, 5.111], [3.269, 5.484, 9.032], [7.906, 8.914, 10.626], [1.043, 8.726, 6.046], [5.496, 8.098, 9.633], [2.514, 9.02, 5.487], [9.442, 9.755, 8.172], [0.32, 1.217, 9.434], [4.476, 9.098, 7.39], [5.776, 9.313, 12.019], [7.927, 3.803, 6.424], [8.529, 6.204, 13.265], [8.487, 1.21, 6.621], [8.791, 3.638, 10.446], [10.374, 4.641, 14.373], [0.017, 8.71, 8.796], [0.477, 5.995, 12.14], [3.513, 2.834, 5.83], [1.872, 2.063, 11.643], [0.924, 10.148, 16.864], [0.571, 7.324, 5.386], [4.574, 1.642, 6.203], [4.758, 7.742, 8.224], [4.668, 2.354, 12.922], [9.507, 2.189, 9.949], [6.065, 0.13, 9.655], [7.612, 9.984, 14.004], [0.358, 5.767, 5.824], [1.74, 3.658, 12.062], [0.488, 9.989, 9.874], [5.62, 6.753, 7.287], [9.351, 6.058, 8.35], [2.104, 5.416, 10.132], [9.116, 4.842, 9.391], [4.083, 9.208, 5.809], [4.718, 5.038, 9.799], [1.928, 5.277, 11.769], [9.804, 0.37, 7.043], [9.824, 7.346, 9.266], [4.896, 7.964, 5.085], [0.142, 5.61, 7.445], [4.504, 1.344, 7.808], [5.055, 9.787, 14.52], [3.378, 1.694, 12.189], [0.369, 1.413, 7.748], [4.37, 0.25, 5.386], [5.521, 3.837, 10.613], [9.456, 5.36, 5.089], [1.671, 1.882, 10.027], [3.315, 7.041, 8.391], [9.76, 5.226, 12.951], [6.111, 10.226, 13.383], [8.207, 6.273, 7.236], [3.06, 4.377, 6.144], [7.349, 2.369, 6.833], [6.258, 7.606, 18.636], [9.798, 5.226, 23.859], [6.301, 8.033, 23.914], [8.079, 10.206, 19.768], [1.052, 9.184, 23.483], [9.8, 10.476, 23.86], [8.049, 3.934, 23.488], [2.875, 3.804, 19.998], [1.05, 7.715, 22.093], [1.048, 5.19, 21.901], [2.799, 5.227, 23.854], [1.118, 3.61, 18.222], [10.068, 10.418, 16.034], [2.8, 1.351, 22.384], [2.728, 9.082, 19.867], [8.052, 9.184, 23.488], [6.297, 2.784, 23.915], [6.299, 1.348, 22.39], [1.049, 3.935, 23.483], [8.047, 2.463, 22.101], [6.356, 9.024, 20.042], [2.801, 6.601, 22.385], [7.97, 4.886, 19.801], [4.558, 10.44, 21.902], [4.667, 6.304, 18.25], [2.801, 8.037, 23.91], [4.555, 5.191, 21.903], [4.55, 3.934, 23.485], [9.847, 1.072, 20.231], [9.786, 6.502, 16.488], [0.984, 10.157, 19.85], [8.05, 7.714, 22.099], [6.277, 6.356, 20.285], [2.866, 2.314, 16.506], [8.049, 5.187, 21.904], [4.027, 4.055, 15.967], [9.694, 7.398, 18.339], [2.797, 2.355, 18.534], [4.552, 7.715, 22.096], [9.798, 1.348, 22.387], [2.793, 6.328, 20.221], [9.802, 6.344, 20.14], [5.135, 3.79, 12.217], [6.328, 1.005, 20.176], [8.049, 10.438, 21.905], [4.578, 4.955, 19.77], [6.299, 5.225, 23.862], [9.752, 9.008, 19.799], [4.264, 2.604, 14.477], [0.988, 0.863, 18.096], [1.048, 10.44, 21.901], [9.733, 2.496, 18.412], [9.803, 8.036, 23.911], [4.539, 10.149, 19.762], [4.553, 9.184, 23.485], [1.048, 2.463, 22.093], [1.1, 4.951, 19.832], [6.233, 3.826, 19.997], [8.001, 3.573, 18.19], [0.883, 8.826, 17.861], [6.301, 6.598, 22.388], [4.55, 2.465, 22.095], [9.799, 6.599, 22.386], [6.3, 10.474, 23.863], [2.801, 10.477, 23.853], [4.503, 3.645, 17.972], [2.798, 2.787, 23.908], [5.438, 5.194, 15.293], [0.543, 4.96, 16.398], [4.366, 0.99, 18.278], [9.8, 2.786, 23.912], [7.887, 6.296, 18.306], [2.868, 7.549, 18.407], [8.292, 0.961, 18.184], [7.845, 4.856, 15.655], [3.105, 5.957, 12.554], [6.305, 2.234, 18.389], [4.685, 8.86, 18.101], [9.79, 3.824, 19.962], [7.89, 8.822, 17.847], [0.89, 2.01, 14.631], [9.531, 8.804, 12.361], [9.928, 3.219, 16.5], [5.261, 6.692, 13.164], [1.051, 6.202, 18.212], [4.258, 0.611, 16.0], [7.885, 10.366, 16.206], [2.675, 1.082, 20.222], [2.423, 5.151, 15.859], [6.315, 1.281, 16.402]]}, "structure_after_r2SCAN": {"cell_angstrom": [10.5, 10.5, 29.0], "elements": "Si Si Si O O O O O Si O O O O O O O O O Si O Si O O O Si O O O O O Si O Si O O Si Si O Si Si Si O O O Si O O O Si O O Si O Si Si O O O O O O O O Si O O O Si Si O Si Si Hf O O Hf Hf O Hf O O O O O O Hf O Hf O Hf Hf O O Hf Hf O O O O Hf O O Hf O O O O Hf Hf Hf O Hf O O O O O Hf O O O O O Hf O Hf Hf O Hf O O O Hf O Hf O O O O O Hf O O O Yb O Ba O Yb O O O Ba Ba O Ba O Yb Yb O O O", "tags": "101000110010010110110100101010110101100011110110011011010001100101011000122122212221121222221212122211121121112211112121112121221111222221211121111111111111111111", "positions_angstrom": [[6.314, 9.277, 10.444], [5.356, 6.507, 5.704], [5.566, 1.509, 8.984], [4.18, 5.397, 5.543], [1.628, 4.806, 5.472], [1.114, 8.47, 7.638], [4.887, 2.474, 10.067], [9.207, 3.951, 11.934], [8.049, 5.33, 5.916], [6.78, 2.412, 8.369], [1.829, 10.454, 15.745], [6.089, 2.103, 5.852], [2.906, 4.525, 7.767], [5.79, 1.451, 12.828], [0.042, 10.028, 5.839], [0.726, 1.112, 12.264], [7.104, 3.817, 10.501], [6.75, 5.894, 5.111], [3.24, 5.497, 9.016], [7.821, 8.925, 10.685], [1.043, 8.726, 6.046], [5.454, 8.097, 9.648], [2.514, 9.02, 5.487], [9.442, 9.755, 8.172], [0.299, 1.212, 9.425], [4.476, 9.098, 7.39], [5.561, 9.432, 11.92], [7.927, 3.803, 6.424], [8.31, 6.308, 13.022], [8.487, 1.21, 6.621], [8.743, 3.622, 10.397], [10.185, 4.878, 14.232], [0.017, 8.71, 8.796], [0.293, 6.038, 11.94], [3.513, 2.834, 5.83], [1.789, 2.087, 11.588], [0.483, 10.391, 16.585], [0.571, 7.324, 5.386], [4.574, 1.642, 6.203], [4.758, 7.742, 8.224], [4.552, 2.507, 12.848], [9.465, 2.177, 9.932], [6.068, 0.142, 9.606], [7.315, 10.044, 13.903], [0.358, 5.767, 5.824], [1.545, 3.668, 12.022], [0.488, 9.993, 9.86], [5.62, 6.753, 7.287], [9.351, 6.058, 8.35], [2.085, 5.424, 10.122], [9.114, 4.832, 9.374], [4.083, 9.208, 5.809], [4.7, 5.089, 9.757], [1.757, 5.284, 11.728], [9.804, 0.37, 7.043], [9.808, 7.352, 9.253], [4.896, 7.964, 5.085], [0.142, 5.61, 7.445], [4.504, 1.344, 7.808], [4.699, 10.032, 14.356], [3.302, 1.792, 12.109], [0.369, 1.413, 7.748], [4.37, 0.25, 5.386], [5.495, 3.882, 10.547], [9.456, 5.36, 5.089], [1.644, 1.929, 9.971], [3.315, 7.041, 8.391], [9.561, 5.344, 12.783], [5.843, 10.359, 13.269], [8.207, 6.273, 7.236], [3.06, 4.377, 6.144], [7.349, 2.369, 6.833], [5.785, 7.837, 18.363], [9.314, 5.458, 23.551], [5.818, 8.265, 23.606], [7.611, 10.422, 19.498], [0.568, 9.416, 23.175], [9.316, 10.708, 23.552], [7.565, 4.165, 23.18], [2.421, 4.043, 19.69], [0.566, 7.946, 21.785], [0.564, 5.422, 21.593], [2.315, 5.458, 23.547], [0.641, 3.844, 17.988], [9.622, 10.634, 15.748], [2.316, 1.582, 22.077], [2.252, 9.332, 19.542], [7.568, 9.415, 23.18], [5.813, 3.015, 23.607], [5.815, 1.579, 22.082], [0.565, 4.166, 23.175], [7.564, 2.694, 21.793], [5.883, 9.259, 19.757], [2.317, 6.832, 22.077], [7.488, 5.125, 19.516], [4.074, 10.671, 21.594], [4.208, 6.54, 17.979], [2.317, 8.268, 23.602], [4.071, 5.422, 21.595], [4.066, 4.166, 23.177], [9.387, 1.318, 19.953], [9.372, 6.714, 16.249], [0.523, 10.407, 19.554], [7.567, 7.945, 21.791], [5.806, 6.597, 19.994], [2.351, 2.668, 16.175], [7.565, 5.419, 21.597], [3.608, 4.379, 15.726], [9.222, 7.629, 18.087], [2.323, 2.613, 18.219], [4.068, 7.946, 21.789], [9.314, 1.58, 22.08], [2.327, 6.563, 19.935], [9.291, 6.59, 19.876], [5.058, 3.916, 12.134], [5.839, 1.23, 19.884], [7.565, 10.67, 21.597], [4.11, 5.19, 19.488], [5.815, 5.456, 23.554], [9.295, 9.258, 19.506], [4.092, 2.829, 14.365], [0.526, 1.108, 17.802], [0.564, 10.671, 21.593], [9.25, 2.74, 18.165], [9.319, 8.267, 23.603], [4.058, 10.382, 19.456], [4.07, 9.416, 23.178], [0.564, 2.695, 21.786], [0.638, 5.178, 19.569], [5.749, 4.073, 19.717], [7.519, 3.798, 17.935], [0.416, 9.058, 17.556], [5.817, 6.829, 22.081], [4.066, 2.696, 21.787], [9.315, 6.831, 22.078], [5.816, 10.706, 23.556], [2.317, 10.708, 23.545], [4.056, 3.88, 17.681], [2.314, 3.018, 23.601], [5.053, 5.484, 15.085], [0.18, 5.211, 16.224], [3.861, 1.232, 17.972], [9.316, 3.017, 23.604], [7.416, 6.527, 18.018], [2.392, 7.765, 18.1], [7.842, 1.191, 17.942], [7.464, 5.079, 15.449], [2.86, 5.933, 12.645], [5.832, 2.462, 18.125], [4.222, 9.094, 17.837], [9.309, 4.085, 19.68], [7.436, 9.04, 17.614], [0.292, 2.242, 14.383], [9.437, 8.93, 12.446], [9.47, 3.483, 16.282], [5.063, 6.796, 12.854], [0.554, 6.46, 18.014], [3.817, 0.919, 15.72], [7.454, 10.565, 16.033], [2.185, 1.339, 19.92], [2.079, 5.587, 15.872], [5.878, 1.479, 16.183]]}, "run_times": ["melt and quench of 2 cells with the learned potential PET-MAD, 64 runs (162 atoms): 2,030 to 5,521 s each on 4 vCPUs (AMD EPYC, Intel Xeon).", "r²SCAN relaxation in VASP, 128 runs (162 atoms): 865 to 6,816 s each on 16 vCPUs (AMD EPYC, Intel Xeon).", "HSE06 single point in VASP, 4 runs (162 atoms): 1,138 to 2,024 s each on 16 vCPUs (AMD EPYC, Intel Xeon)."]}